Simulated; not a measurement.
{"formula": "CaCdP2O7", "space_group": "P-1", "property": "effective masses", "method": {"name": "r²SCAN without spin–orbit coupling or phonons, as the bare bands' conductivity masses, averaged over each edge's carriers at 300 K", "program": "The DFT code and BoltzTraP2 26.3.1", "known_error": "We have no test on bands as narrow as its holes', whose masses depend strongly on the functional, and whose real carriers often hop as small polarons, while in our tests the electrons' masses of 12 semiconductors were 8% off HSE06's."}, "notes": ["A carrier's mass is the harmonic mean over directions.", "The distance to the next band is the least at one k-point, among the states within 0.1 eV of the edge.", "Coordinates of k are in the reciprocal axes of the conventional cell.", "The remaining notes are on the crystal's structure and ground state.", "The gap in r²SCAN is typically 20 to 30% too narrow, by our tests."], "values": {"electron_mass_mₑ": 0.53, "electron_masses_by_direction_mₑ": {"at 16° from [01−1]": 0.49, "at 13° from a": 0.5, "at 19° from [011]": 0.63}, "electron_density_of_states_mass_mₑ": 0.53, "effective_density_of_conduction_states_at_300_K_per_cm3": 9.6e+18, "conduction_bottom_at": "Γ", "distance_to_the_next_conduction_band_eV": 2.05, "hole_mass_mₑ": 4.8, "hole_masses_by_direction_mₑ": {"at 18° from the normal to the ab plane": 3.2, "at 21° from b": 4.1, "at 22° from [1−11]": 13}, "hole_density_of_states_mass_mₑ": 4.8, "effective_density_of_valence_states_at_300_K_per_cm3": 2.7e+20, "valence_top_at": "zone-boundary point k = (0.5, 0, 0.5)", "distance_to_the_next_valence_band_eV": 0.05}, "structure": {"cell": {"a": 6.646, "b": 6.657, "c": 6.672, "alpha": 65.73, "beta": 84.23, "gamma": 87.61}, "sites": [["Ca", "2i", 0.1224, 0.3096, 0.2401], ["Cd", "2i", 0.3522, 0.7399, 0.3887], ["P", "2i", 0.1465, 0.2293, 0.7404], ["P", "2i", 0.3674, 0.8083, 0.8666], ["O", "2i", 0.0146, 0.8377, 0.3686], ["O", "2i", 0.0665, 0.3468, 0.8823], ["O", "2i", 0.2437, 0.7565, 0.7156], ["O", "2i", 0.2544, 0.0141, 0.9034], ["O", "2i", 0.3096, 0.3579, 0.5546], ["O", "2i", 0.3646, 0.6316, 0.1004], ["O", "2i", 0.421, 0.1082, 0.24]], "relaxed_in": "r²SCAN", "starting_structure": "a calculated one from the Materials Project"}, "ground_state": {"method": "r²SCAN", "program": "dft", "energy_above_hull_meV_per_atom": 0, "magnetic_order": "none"}, "run_times": {"this_property": ["r²SCAN single point with band energies, 5 runs (22 atoms, 48 k-points): from 11 s (bands at 229 k-points) to 47 s (bands at 320 k-points) on 16 vCPUs, summing to 2.0 min.", "BoltzTraP2, band interpolation and Boltzmann transport (22 atoms, 5 bands, 612 irreducible k-points): 9 s on 4 vCPUs (AMD EPYC).", "Together these used 33 vCPU-minutes."]}}